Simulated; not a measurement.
{"material": "bilayer ZrBr", "family": "bilayers of layered halides, oxides and other crystals", "design": {"layer": "ZrBr"}, "joint": "bilayer ZrBr", "method": "Two layers in vacuum, at 0 K, with their atoms and lattice relaxed in r²SCAN+rVV10 (PAW, 500 eV, and 700 eV for the lattice). They are also pressed up to 1.2 Å closer and relaxed again, and the lower minimum is kept. Stiffnesses are those between the layers' centres of mass, with each plane of atoms free to move as a whole, and that for shear is the mean of two directions. The parted layers keep the joint's lattice. Where a crystal has two unlike gaps that alternate, only one is calculated. Band gaps are found on a k-mesh, where any spin–orbit shift is r²SCAN's, and any shift to HSE06 is interpolated from a mesh that may be coarser. Energies and forces have no spin–orbit coupling or dipole correction. No other stacking, magnetic order or charge-density wave is sought.", "check_against_measurements": {"summary": "The gap was compared with those of 43 bulk crystals (Crystallography Open Database), 36 of them with halogens outermost. On the 40 that gave a value it was 0.02 Å too wide on average, and 0.11 Å off in a change between two of them, against 1.0 Å for predicting none. Only three had gaps under 2 Å, which came out about 0.16 Å too narrow, and without them the error is 0.09 Å against 0.46. All but one had at most 8 atoms in a layer's cell, as only half of the list does. The comparison leaves out hydroxides, which are unchecked, and five layers with pnictogens outermost that had been compared earlier, one of which was 1.1 Å wider than its bulk crystal. The stiffnesses were compared with 13 crystals' each, nearly all from a bulk crystal's elastic constants or vibrations, which needn't be a bilayer's. A change in the shear stiffness was off by a factor of 2.3, against 2.7 for predicting none, and one in the normal stiffness by a factor of 2.6, which is no better than predicting none. Without that same pnictogen the factors are 1.5 and 1.9. The work of separation is unchecked.", "properties": {"gap between the layers": {"bar": "met", "least_change_taken_as_resolved": "0.35 Å"}}, "failed": {"normal stiffness": "an error in a change of 0.96 in the logarithm, against a bar of 0.25 and 0.88 for predicting no change"}}, "caution": "Some of these results are doubtful; see the notes after them.", "start": "The layers began as they lie in a measured crystal, of space group 166 (the Crystallography Open Database's entry 4343762; Daake and Corbett, Inorganic Chemistry 16, 2029, 1977). Their gap began at 3.28 Å. Once relaxed, they were pressed 1.2 Å closer and relaxed again, which led to the same energy, within 0.002 J/m².", "spins": "The calculation has no spin polarisation, since parallel spins didn't lower the energy of one layer, as it began, by over 5 meV a cell.", "k_mesh": [18, 18], "values": {"normal_stiffness_GPa_per_nm": 55.9, "breathing_mode_per_cm": 24.3, "breathing_mode_share_of_rigid_motion": 1.0, "shear_stiffness_GPa_per_nm": 10.6, "shear_modes_per_cm": [10.6, 10.6], "gap_between_outermost_nuclei_angstrom": 3.279, "nearest_atoms": "Br–Br", "nearest_distance_angstrom": 3.86, "work_of_separation_J_per_m2": 0.279, "rigid_pull_angstrom_and_J_per_m2": [[-0.354, 0.057], [-0.174, 0.0112], [0.006, 0.0], [0.186, 0.0085], [0.366, 0.0271], [0.546, 0.0498], [0.726, 0.0734], [0.906, 0.0958], [1.086, 0.1163]], "one_layer_as_it_lies_in_the_joint": {"method": "HSE06 plus r²SCAN's spin–orbit shift", "band_gap_eV": 0}, "bilayer": {"method": "HSE06 plus r²SCAN's spin–orbit shift", "band_gap_eV": 0}}, "structure_before_relaxing": {"lattice_angstrom": [[3.503, 0.0, 0.0], [-1.7515, 3.0337, 0.0], [0.0, 0.0, 30.24]], "symbols": ["Zr", "Br", "Zr", "Br", "Zr", "Br", "Zr", "Br"], "positions_angstrom": [[0.0, 0.0, 11.635], [0.0, 2.022, 13.482], [1.752, 1.011, 9.248], [0.0, 2.022, 7.401], [1.752, 1.011, 20.992], [0.0, 0.0, 22.839], [0.0, 2.022, 18.605], [0.0, 0.0, 16.758]], "layer": [0, 0, 0, 0, 1, 1, 1, 1]}, "structure": {"lattice_angstrom": [[3.5163, 0.0, 0.0], [-1.7581, 3.0452, 0.0], [0.0, 0.0, 30.24]], "symbols": ["Zr", "Br", "Zr", "Br", "Zr", "Br", "Zr", "Br"], "positions_angstrom": [[0.0, 0.0, 11.593], [0.0, 2.03, 13.477], [1.758, 1.015, 9.258], [0.0, 2.03, 7.372], [1.758, 1.015, 20.976], [0.0, 0.0, 22.862], [0.0, 2.03, 18.641], [0.0, 0.0, 16.757]], "layer": [0, 0, 0, 0, 1, 1, 1, 1]}, "notes_on_the_results": {"warnings": ["The lack of a band gap may be false. Many crystals with a partly filled d shell owe theirs to opposed spins, ordered orbitals or a distortion, and none of those was sought."]}, "run_times": ["r²SCAN+rVV10 single points (4 atoms): 5 s on 4 vCPUs (AMD EPYC).", "r²SCAN+rVV10 single points (4 atoms): 9 s on 16 vCPUs (Intel Xeon).", "r²SCAN+rVV10 relaxation of the lattice in the DFT code, 2 runs (8 atoms): 80 to 85 s each on 16 vCPUs (Intel Xeon).", "r²SCAN+rVV10 relaxation (8 atoms): 7 s on 16 vCPUs (AMD EPYC).", "r²SCAN+rVV10 relaxation, 2 runs (4 atoms): 18 to 19 s each on 4 vCPUs (AMD EPYC).", "r²SCAN+rVV10 single points, 6 runs (8 atoms): 35 to 252 s each on 16 vCPUs (AMD EPYC, Intel Xeon).", "r²SCAN+rVV10 band edges, 4 runs (4 to 8 atoms): 4 to 8 s each on 16 vCPUs (AMD EPYC, Intel Xeon).", "r²SCAN spin–orbit band edges, 2 runs (4 to 8 atoms): 12 to 25 s each on 16 vCPUs (AMD EPYC).", "HSE06 band edges, 2 runs (4 to 8 atoms): 18 to 30 s each on 16 vCPUs (AMD EPYC)."]}